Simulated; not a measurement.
{"formula": "La2Co3Si", "space_group": "R-3m", "property": "plasma frequency and Fermi velocity", "method": {"name": "r²SCAN", "program": "The DFT code and BoltzTraP2 26.3.1", "known_error": "In our tests on 28 metals, its plasma frequencies missed the measured ones by 13% in the median and were mostly too high, most of all in the magnets Fe and FeSn, at 1.7 and 2.6 times the measured."}, "notes": ["BoltzTraP2 interpolated the bands from 589 irreducible k-points. The sums over the Fermi surface are at 300 K, without spin–orbit coupling. The plasma frequency is Drude's, unscreened. All electrons are taken to have one mean free path λ, which isn't calculated. Correlations that make electrons heavier are left out.", "These are the figures of the magnetic order that is given, and can change much with that order.", "The remaining notes are on the crystal's structure and ground state.", "r²SCAN puts the magnetic metals Cr, Fe and Co too low in energy beside many of their compounds, so one that has been made can seem unstable, most of all where that element is among its competing phases."], "caution": "The crystal's structure or ground state is in some doubt; see the notes after the results.", "structure": {"cell": {"a": 5.521, "c": 11.305}, "sites": [["La", "6c", 0, 0, 0.3629], ["Co", "9d", 0.5, 0, 0.5], ["Si", "3a", 0, 0, 0]], "relaxed_in": "r²SCAN", "starting_structure": "a guess, made by putting other elements into a known structure and scaling its cell"}, "values": {"plasma_frequency_eV": 3.94, "rms_fermi_velocity_1e5_m_per_s": 4.25, "resistivity_times_mean_free_path_1e-16_ohm_m2": 14.2, "lowest_plasma_frequency_eV": 3.56, "highest_plasma_frequency_eV": 4.6, "resistivity_times_mean_free_path_along_best_axis_1e-16_ohm_m2": 11.3, "resistivity_times_mean_free_path_along_worst_axis_1e-16_ohm_m2": 16.4, "spin_polarisation_of_current_percent": 3}, "ground_state": {"method": "r²SCAN", "program": "dft", "energy_above_hull_meV_per_atom": 223, "magnetic_order": "ferrimagnetic", "kind_of_order_is_decided_in_this_method": false}, "notes_on_the_results": {"notes": ["The plasma frequency is 3.56 eV in the ab plane and 4.60 along c, with a root mean square of 3.94.", "The resistivity times λ is 16.4 × 10⁻¹⁶ Ω m² in the ab plane and 11.3 along c, with a harmonic mean of 14.2.", "The mean plasma frequency is 2.82 eV for the majority spin and 2.75 eV for the minority spin, which add in squares. In these sums the two spins have 0.28 and 0.26 states per eV and atom, with root-mean-square velocities of 4.25 and 4.25 × 10⁵ m/s. With one relaxation time, the current's spin polarisation is 3%, in favour of the majority spin.", "The remaining notes are on the crystal's structure and ground state.", "DFT often gives a metal weak moments that the real one lacks, so this one's may not be real.", "In its magnetic order, a distortion strains the crystal by up to 1.0%, which is averaged out in the structure that is given."]}, "run_times": {"this_property": ["r²SCAN single point with band energies, 3 runs (6 atoms, 10×10×10 k-mesh, spin-polarised): from 19 s (bands at 227 k-points) to 25 s (bands at 320 k-points) on 16 vCPUs (AMD EPYC), summing to 68 s.", "BoltzTraP2, band interpolation and Boltzmann transport, 2 runs (6 atoms): 5 s (9 bands, 227 irreducible k-points) and 5 s (10 bands, 589 irreducible k-points) on 4 vCPUs (AMD EPYC).", "Together these used 19 vCPU-minutes."]}}